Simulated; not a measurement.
{"formula": "AlTi4N3", "space_group": "P6_3/mmc", "property": "vacancy", "of": {"defect": "N vacancy", "site": ["N", "2a", 0, 0, 0], "charge": 0}, "method": {"name": "r²SCAN supercell, relaxed in a fixed cell", "program": "dft", "known_error": "In 25 pure metals the vacancy's energy was 0.3 eV from the measured one on average and up to 1.1 eV off; no alloy or metallic compound was checked, and of magnetic compounds only two oxides, whose O vacancies were 0.3 and 0.9 eV too high."}, "notes": ["It is in a supercell of 144 atoms that repeats every 8.9 Å.", "In the compound the chemical potential of N is at most its element's, and wherever it is lower, the vacancy costs less by as much.", "An element's sites are numbered in the order in which the structure lists them."], "caution": "The crystal's structure or ground state is in some doubt; see the notes after the results.", "values": {"formation_energy_with_its_atom_put_in_its_element_eV": 3.47, "the_same_with_no_atom_moved_eV": 3.69, "element_as": "N₂ molecules", "change_of_net_moment_muB": 0.0}, "structure": {"cell": {"a": 2.98, "c": 23.405}, "sites": [["Al", "2c", "1/3", "2/3", 0.25], ["Ti", "4e", 0, 0, 0.1544], ["Ti", "4f", "1/3", "2/3", 0.0539], ["N", "2a", 0, 0, 0], ["N", "4f", "1/3", "2/3", 0.6052]], "relaxed_in": "r²SCAN", "starting_structure": "a measured one from the Crystallography Open Database"}, "ground_state": {"method": "r²SCAN", "program": "dft", "energy_above_hull_meV_per_atom": 0, "magnetic_order": "none"}, "notes_on_the_results": {"notes": ["Of the sites that DFT relaxed, the cheapest is N1.", "Relaxing moves the nearest atoms: 6 Ti by 0.06 Å outwards on average.", "A learned potential (PET-OMat) gave DFT its first guesses, and found no other low minimum by pushing the atoms around this vacancy. Also relaxed: N2, 1.01 eV higher (its largest move is Ti's 0.08 Å).", "The remaining notes are on the crystal's structure and ground state.", "The ground state's bands, in r²SCAN, touch or overlap only slightly, and that functional can close a real gap."]}, "run_times": {"this_property": ["Choice of a supercell: 1 s on 16 vCPUs (AMD EPYC).", "The learned potential PET-OMat, relaxations of a supercell with a vacancy (143 atoms, 2 defect positions): 33 s on 16 vCPUs (Intel Xeon).", "r²SCAN relaxation in a fixed cell, 3 runs (18 k-points): from 4.2 min (143 atoms, 4 steps) to 25 min (143 atoms, 5 steps) on 16 vCPUs (AMD EPYC), summing to 38 min.", "r²SCAN single point, 8 runs: from 5 s (16 atoms, 1,323 k-points) to 25 min (143 atoms, 18 k-points, spin-polarised) on 16 vCPUs, summing to 74 min.", "r²SCAN single point (16 atoms, 162 k-points): 13 s on 4 vCPUs (Intel Xeon).", "Together these used 30 vCPU-hours.", "Its runs, timed or not, include those on the perfect crystal, but not any shared ones behind its element's energy."]}}